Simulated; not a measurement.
{"formula": "Ag3RuO4", "space_group": "P4_122", "property": "refractive index and optical absorption", "method": {"name": "r²SCAN by independent particles, moved to HSE06's gap, without excitons, local fields, phonons or spin–orbit coupling", "program": "dft", "known_error": "We have no test on magnets, and in our tests on 54 other crystals with direct gaps over 1.2 eV, it missed the refractive index measured below the gap by 3% on average."}, "notes": ["The onsets share the error of HSE06's gap. In our one test on a magnet of a 4d or 5d metal HSE06's gap was about 2 eV wider than the measured one, and in 44 magnetic insulators of 3d metals it missed by 0.7 eV on average.", "The remaining notes are on the crystal's structure and ground state.", "r²SCAN can choose the wrong magnetic order, or give one to a crystal that really has none."], "caution": "Some of these results are doubtful; see the notes after them.", "values": {"refractive_index_at_long_wavelengths": 3.03, "electronic_permittivity": 9.17, "refractive_index_at_589_nm": 3.83, "refractive_index_at_589_nm_by_polarisation": {"across c": 3.87, "along c": 3.73}, "birefringence_at_long_wavelengths": 0.042, "birefringence_at_589_nm": 0.142, "abbe_number": null, "onset_of_direct_absorption_at_1_per_μm_eV": 1.65, "onset_above_band_gap_eV": 0.1, "onset_of_direct_absorption_at_10_per_μm_eV": 1.78, "direct_absorption_at_589_nm_per_μm": 20, "efficiency_of_an_ideal_solar_cell_0.5_μm_thick_by_direct_absorption_percent": 28.4}, "structure": {"cell": {"a": 7.138, "c": 8.384}, "sites": [["Ag", "4a", 0, 0.1888, 0], ["Ag", "4a", 0, 0.743, 0], ["Ag", "4b", 0.5, 0.7996, 0], ["Ru", "4b", 0.5, 0.2844, 0], ["O", "8d", 0.0967, 0.3077, 0.7369], ["O", "8d", 0.3063, 0.486, 0.9829]], "relaxed_in": "r²SCAN", "starting_structure": "a measured one from the Crystallography Open Database"}, "ground_state": {"method": "r²SCAN", "program": "dft", "energy_above_hull_meV_per_atom": 16, "magnetic_order": "antiferromagnetic"}, "notes_on_the_results": {"notes": ["Every transition is moved up by 0.87 eV, which makes the least direct gap 1.58 eV, as in HSE06. The band gap in HSE06 is 1.56 eV, and without phonons nothing is absorbed between the two.", "The transition across r²SCAN's least direct gap is forbidden or nearly so: its Kane energy 2|p|²/m is under 0.01 eV. The first transition at that point whose mean Kane energy is 1 eV or more lies 2.26 eV higher.", "The polarisations' onsets lie close together: their spread, from where one reaches 1 per μm to where all do, is 0.01 eV.", "Up to 9 eV, the mean ε₂, smoothed, has a peak of 11 at 2.4 eV.", "Light of 589 nm lies above the direct gap, so the index there is the real part of a complex one, which we haven't tested and which can change fast with the wavelength. The mean index doesn't rise from 656 nm to 486, where it is 3.65 and 3.04, so it has no Abbe number.", "Sunlight (AM1.5G) offers 27.0 mA/cm² above the band gap of 1.56 eV, of which a film 500 nm thick on a mirror, with no reflection at its front, absorbs 24.5. With only the radiative loss of a perfect absorber with that gap, a film's efficiency would be 28.4%. That is as uncertain as the absorption near the edge.", "The shift exceeds the gap that it corrects, so the strength of the absorption near the edge is uncertain. Where that absorption is strong, the index is uncertain too, even at long wavelengths. In a magnet one shift for all transitions is crude, and those within an ion's own shell, which colour many such crystals, are missing.", "The remaining notes are on the crystal's structure and ground state.", "Without a U, the gap in r²SCAN of a compound with moments on an open d shell can be several times too narrow.", "The ground state leaves out spin–orbit coupling, which is strong on Ru, and can change or remove the moments, and with them the order and any gap."]}, "run_times": {"this_property": ["HSE06 single point with band energies (64 atoms, 4 k-points, bands at 1 k-point, spin-polarised): 2.0 min on 32 vCPUs (AMD EPYC).", "r²SCAN single point with independent-particle optics, 2 runs (64 atoms, 48 k-points, spin-polarised): 9.8 min (1 k-point for the optics, 121 empty bands) and 90 min (225 empty bands) on 16 vCPUs (AMD EPYC).", "Together these used 28 vCPU-hours."]}}